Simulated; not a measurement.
{"formula": "GaAlF6", "space_group": "R-3", "property": "point defect", "of": {"defect": "interstitial F"}, "method": {"name": "HSE06 supercell at one k-point, with the atoms held where r²SCAN left them after a search in PBEsol, and corrected for its size", "program": "VASP 6.6.1, with our DFT code for the band gap and the permittivities, and pydefect 0.10.1 for the correction"}, "notes": ["Charges from +1 to −1 were calculated, in a supercell of 64 atoms whose images lie 9.8 Å apart. There, at one mean-value k-point, away from Γ, VASP relaxed nine defect structures with PBEsol, and then, with r²SCAN, the best at each charge that the defect held. A relaxation stops, often at its first step in the second functional, once it is predicted to gain under 4 meV more in the first or 8 meV in the second, and that gain is counted. One that runs out of steps may have up to 50 meV left. The size correction (after Kumagai and Oba) uses a static permittivity of 5.2 to 5.7 by axis.", "Each charge's spin was chosen at a k-point that splits degenerate levels, and in PBEsol unless another came close there, so a higher one may be the true one. Only its likeliest places were calculated, so a lower one may have been missed. Only the nearest neighbours are listed, so longer bonds may be left out.", "The remaining notes are on the crystal's structure and ground state.", "The gap of a halide in r²SCAN is typically 25 to 35% too narrow, by our tests."], "caution": "Some of these results are doubtful; see the notes after them.", "structure": {"cell": {"a": 4.903, "c": 12.792}, "sites": [["Ga", "3a", 0, 0, 0], ["Al", "3b", 0, 0, 0.5], ["F", "18f", 0.0082, 0.3986, 0.2481]], "relaxed_in": "r²SCAN", "starting_structure": "a calculated one from the Alexandria database"}, "values": {"host_band_gap_eV": 8.92, "stable_charges": [1, 0, -1], "transition_levels": [{"charges": "+1/0", "above_valence_band_eV": 1.12, "below_conduction_band_eV": 7.8}, {"charges": "0/-1", "above_valence_band_eV": 4.16, "below_conduction_band_eV": 4.77}]}, "ground_state": {"method": "r²SCAN", "program": "our DFT code", "energy_above_hull_meV_per_atom": 4, "magnetic_order": "none"}, "notes_on_the_results": {"notes": ["VASP then ran HSE06 on three of the defect's structures and on the perfect cell, with the atoms held. Those are the states that were stable in r²SCAN or might become so, and the hybrid hasn't tested any other charge. The valence-band top is the perfect cell's highest level, moved by r²SCAN's step from its k-point to the true top, and the gap of 8.9 eV is HSE06's by our DFT code.", "As the Fermi level rises through the gap, the defect's charge goes from +1 to 0, then −1. (+1/0) lies 1.12 eV above the valence-band top and 7.80 eV below the conduction-band bottom. (0/−1) lies 4.16 eV above the valence-band top and 4.77 eV below the conduction-band bottom.", "Counting from the valence-band top, the study from r²SCAN's energies, in the same gap, has (+1/0) at 1.45 eV; (0/−1) at 4.22 eV.", "At a charge of −1, it has 1 Al at 1.86 Å, 1 Ga at 1.97 Å and 2 F at 2.19 to 2.22 Å, and one F atom has moved 0.8 Å away from it. At a charge of 0, with one unpaired electron and 80% of the atoms' spin on one F, it has 3 F at 2.01 to 2.43 Å. At a charge of +1, it has 2 F at 1.69 to 1.73 Å.", "At a charge of +1, HSE06 leaves a force of 0.9 eV/Å, net of any in the perfect cell, on an atom, so that state might gain up to some tenths of an eV by relaxing.", "In the study in r²SCAN, the last hole at a charge of +1 is bound hardly more deeply, if at all, than one that traps itself in the perfect crystal, which gains 1.74 eV with its self-interaction avoided. So it may belong or pass to the host, and that charge may not be stable. HSE06 often makes so wide a gap too narrow, by a few tenths of an eV or, in the widest, by over 2 eV, so levels may lie further from one edge or both than is given, and one just inside the true gap may be missed."], "on_the_method": {"known_error": "This sort of defect wasn't checked systematically, but donors' levels deeper than 0.1 eV were 0.3 eV from measured ones on average, and anion vacancies' 0.5 eV."}}, "run_times": {"this_property": ["Our DFT code, r²SCAN single point (8 atoms, 100 k-points): 5 s on 4 vCPUs (AMD EPYC).", "Our DFT code, HSE06 single point with band energies (8 atoms, 4×4×4 k-mesh, bands at 1 k-point): 15 s on 16 vCPUs (AMD EPYC).", "Our DFT code, r²SCAN single point with band energies (8 atoms, 6×6×6 k-mesh, bands at 4 k-points): 6 s on 4 vCPUs (AMD EPYC).", "Our DFT code, r²SCAN DFPT Γ-point phonons, permittivity and Born charges with their ground state (8 atoms, 100 k-points, further k-points of its own for the field's response): 11 s on 16 vCPUs (AMD EPYC).", "pydefect, finite-size charge corrections, 11 runs: 2 s each on 4 vCPUs, summing to 22 s.", "Its runs, timed or not, include those on the perfect crystal, and the semilocal search for the defect's structures."]}}